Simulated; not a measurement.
{"formula": "Ca4Ag3Bi", "space_group": "R-3m", "property": "surface energy and work function", "of": {"face": "(1 0 -1 1)", "termination": "half a plane of Ag, with Ca at 0.54 Å beneath it as cut"}, "method": {"name": "r²SCAN on a slab", "program": "dft"}, "notes": ["The cut leaves half of one plane on each side, and a face that ends in a whole plane can have very different values.", "The cut breaks 20.8 Ca–Ag (3.11 to 3.31 Å), 8.3 Ca–Ca (3.71 to 3.92 Å), 6.2 Ag–Ag (3.56 Å) and 4.2 Ca–Bi (3.26 Å) bonds per nm², for the two new faces together.", "The slab is bare and stoichiometric. A learned potential (PET-OMat) chose its cut and starting positions, from which r²SCAN relaxed it.", "The values leave out spin–orbit coupling."], "caution": "Some of these results are doubtful; see the notes after them.", "structure": {"cell": {"a": 5.207, "c": 27.351}, "sites": [["Ca", "6c", 0, 0, 0.1205], ["Ca", "6c", 0, 0, 0.3742], ["Ag", "3a", 0, 0, 0], ["Ag", "6c", 0, 0, 0.2634], ["Bi", "3b", 0, 0, 0.5]], "relaxed_in": "r²SCAN", "starting_structure": "a calculated one from the Alexandria database", "slab": {"atoms": 48, "thickness_A": 13.3, "surface_cell": {"a": 9.6, "b": 10.41, "gamma": 74.3}}}, "values": {"surface_energy_J_per_m2": null, "work_function_eV": null}, "ground_state": {"method": "r²SCAN", "program": "dft", "energy_above_hull_meV_per_atom": 65, "magnetic_order": "none"}, "notes_on_the_results": {"notes": ["More than 3.5 Å below the face, neighbouring atoms move 0.6 Å against each other as the slab relaxes, so it may no longer be a piece of this crystal. So its figures are unreliable, and none is given as a value."], "on_the_method": {"known_error": "None applies, since it gives no value."}}, "run_times": {"this_property": ["The learned potential PET-OMat, first guess at the structure, which DFT may not use (8 atoms): 8 s on 4 vCPUs (AMD EPYC).", "The learned potential PET-OMat, screening and relaxations of candidate slabs, 3 runs (at most 112 atoms): from 32 s (1 face) to 2.5 min (14 faces) on 16 vCPUs (AMD EPYC), summing to 3.6 min.", "r²SCAN relaxation in a fixed cell, 6 runs (cell with vacuum): from 10 s (16 atoms, 49 k-points, 5 steps) to 2.0 min (48 atoms, 16 k-points, 11 steps) on 16 vCPUs (AMD EPYC), summing to 4.9 min.", "r²SCAN single point, 11 runs: from 10 s (16 atoms, 121 k-points, cell with vacuum) to 67 s (48 atoms, 36 k-points, cell with vacuum) on 16 vCPUs (AMD EPYC), summing to 6.6 min.", "Together these used 4.0 vCPU-hours.", "These runs were for 6 cuts of its faces together."]}}